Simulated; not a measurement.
{"film": "amorphous In–Ga–Zn oxide (In:Ga:Zn = 1:2:1)", "defect": "one or two trapped holes", "method": "Plane-wave PAW DFT in our DFT code, at the one k-point (¼, ¼, ¼) and at the film's own fixed lattice. r²SCAN found the structures, with the middle of a smooth cutoff at 330 eV in the searches and then at 540 eV. HSE06, DD-PBE0 and HISS are single points at those structures, at 510 eV. DD-PBE0 has 1/ε∞ = 0.287 of exact exchange, by the film's calculated ε∞, and HISS is a double range-separated hybrid. An even number of electrons was relaxed without spin, and then tested for a lower magnetic state in r²SCAN, but not in the hybrids. \"HSE06, relaxed\" is no single point, but has each structure converged again in HSE06. At each charge DFT relaxed starting structures about the site. Where a first round of those gave a form of the wanted sort, with an even number of electrons, a learned potential proposed more. The lowest form of that sort was taken, which needn't be the lowest in the cell. Where hops were searched, it then settled, step by step, into any lower minimum that it reaches with its charge kept, either over less than 0.2 eV or, if that minimum is no hop away, by a way no higher than its lowest hop. The film wasn't annealed about it. No atom comes or goes, and charge 0 is the perfect film. At +2 two O are bonded, as a peroxide. The first starts lay within about 3.5 Å of the chosen O, and were followed wherever they relaxed to. At +1 one hole is trapped, within 4.2 Å of the chosen O, and may lie on other atoms. A single hole counts as trapped if two atoms have at least 0.45 of its spin in r²SCAN, by Hirshfeld's moments. r²SCAN tends to spread a hole, and to distort the film too little about it. It may find none where a hybrid would, and the hybrids' single points may bind one too weakly. That, or a missed form, would make the correlation energy U too low. So a hole was also relaxed in HSE06 directly, with the metals pushed back from one O near the defect, and the spin set there. It began from r²SCAN's lowest minimum, or from the form with no hole, and r²SCAN's starts may include its result. In \"HSE06, relaxed\", levels and comparisons between sites take the lower of the two forms, unless that hole went over 4.2 Å away. Where it's over 0.1 eV the lower, those comparisons leave out the other methods' values that involve this charge, as a film's means always do. They leave out those values in every method where HSE06's hole didn't stay at the defect, and r²SCAN's lies over 0.2 eV above one that spread or went elsewhere. A formation energy has the Fermi level at the same method's conduction edge and has Kumagai and Oba's correction for a charge's images. A level (q/q′) is the Fermi level at which those charges' lowest forms tie. Unless they say otherwise, levels are counted from the same method's conduction edge in the perfect cell, with its atoms at rest, so a positive one is in the band. The valence edge is that cell's highest filled level, and a level under it means that the holes would rather be in the band. Two charges' forms may lie at different places, and what is calculated from both then includes the energy of that move. A site that has no such form, as one that traps nothing, has no value. Two sites that lead to one form count once. Each quantity is over the sites that have it in all the methods shown, if there are at least four, and a method that lacks over a fifth of its sites isn't shown. Any groups are by the metals about the defect's anion, or for a level or a filling about the O that was taken out.", "film's_making": "The film is modelled by 8 cubic, periodic and stoichiometric cells of 171 atoms, with no surface and no hydrogen of their own. A learned potential cooled each from a melt, at 10 K/ps from 1,900 to 700 K, at no pressure. r²SCAN relaxed the cells to zero pressure, though a cube keeps a shear stress of about 1 GPa, and aged them: it put a vacancy (neutral, and +2) or a proton at each O, or a hydride beside each metal atom, relaxed, undid that and relaxed again, and kept any form that was over 0.04 eV lower with no O–O or metal–metal bond. A wider search can still find lower ones. A sputtered or ALD film isn't made so, and its structure may differ.", "known_errors": {"levels": "At 30 sites of ten such defects in three compositions, r²SCAN's search was repeated with up to twice the starts and other random shakes. Of their 55 forms, 51 kept their energy within 0.05 eV. The other four differed by 0.3 to 0.5 eV (20 to 35% of r²SCAN's mean gap), two each way, so a search can miss a lower form. In cells four times as large, relaxed again in r²SCAN at the lower cutoff and with no new search, 55 formation energies moved by 0.13 eV, and 39 levels by 0.12 (root mean squares; both about 9% of that gap). Those of charged added O, of two holes and of two trapped electrons moved by up to 0.5. One lone hole spread further there. At the same structures, 16 r²SCAN levels differed in VASP by 0.04 eV, and 47 formation energies by 0.08 (root mean squares; 3 and 6% of that gap). From each method's conduction edge, 27 two-electron levels of added O, and of N, F or Cl in an O's place, lay on average 0.60 eV higher in r²SCAN than in the RPA with G₀W₀'s edge, and 0.42 higher in HSE06 (20 and 14% of G₀W₀'s gap). DD-PBE0's and HISS's differed from the RPA's by 2 and 4% of it (root mean squares)."}, "lab_check": {"levels": "No energy or level of this defect in an amorphous film was compared with a measurement, so those and their trends with composition are unchecked. We found no sound measured energy of a peroxide of In, Ga or Zn. In crystals, the enthalpies of making Li₂O₂, SrO₂ and BaO₂ from their metals' oxides and O₂ were compared with measured ones, at 298 K and with r²SCAN's harmonic modes. HSE06's were too high by 0.29 eV for each added O (a root mean square; 49% of their size), which misses our bar of 0.2 eV, DD-PBE0's by 49%, HISS's by 41% and r²SCAN's by 27%. HSE06's changes between metals were off by 17% of the measured changes, within our bar of 50%. In crystalline β-Ga₂O₃ a spin resonance is put down to a hole that traps itself on one O, though that is disputed. r²SCAN's search found none there, which is a miss. HSE06's direct relaxation was added after that, and so doesn't count, but traps one, with its level 0.14 eV (3% of the gap) over the valence edge. HSE06's gap of amorphous InGaZnO₄ is 21% under measured ones, and DD-PBE0's and HISS's are 8 to 9% over."}, "density_g/cm³": 5.66, "sites": "8 in 8 cells, each an O that was chosen for having the largest share of its cell's highest filled level in r²SCAN", "of_which_are_in_a_lower_form_of_their_cell,_to_which_the_defect_led,_and_needn't_be_typical": 2, "mean_gap_eV": {"r²SCAN": 1.58, "HSE06": 2.73, "DD-PBE0": 3.79, "HISS": 3.66, "HSE06, relaxed": 2.77}, "sites_with_a_form_from_r²SCAN's_search,_by_charge": {"+2": 8, "+1": 8}, "the level (+2/0) from the conduction edge, in eV": {"sites": 8, "mean": {"r²SCAN": -1.59, "HSE06": -1.8, "DD-PBE0": -2.27, "HISS": -2.28, "HSE06, relaxed": -1.82}, "standard_deviation": {"r²SCAN": 0.23, "HSE06": 0.23, "DD-PBE0": 0.23, "HISS": 0.25, "HSE06, relaxed": 0.22}, "least": {"r²SCAN": -1.86, "HSE06": -2.04, "DD-PBE0": -2.51, "HISS": -2.54, "HSE06, relaxed": -2.07}, "most": {"r²SCAN": -1.16, "HSE06": -1.35, "DD-PBE0": -1.82, "HISS": -1.82, "HSE06, relaxed": -1.38}}, "the level (+2/+1) from the conduction edge, in eV": {"sites": 8, "mean": {"HSE06, relaxed": -1.42}, "standard_deviation": {"HSE06, relaxed": 0.26}, "least": {"HSE06, relaxed": -1.78}, "most": {"HSE06, relaxed": -1.05}}, "the level (+1/0) from the conduction edge, in eV": {"sites": 8, "mean": {"HSE06, relaxed": -2.22}, "standard_deviation": {"HSE06, relaxed": 0.25}, "least": {"HSE06, relaxed": -2.38}, "most": {"HSE06, relaxed": -1.66}}, "the level (+2/0) over the valence edge, in eV": {"sites": 8, "mean": {"r²SCAN": -0.02, "HSE06": 0.92, "DD-PBE0": 1.52, "HISS": 1.38, "HSE06, relaxed": 0.95}, "standard_deviation": {"r²SCAN": 0.18, "HSE06": 0.17, "DD-PBE0": 0.17, "HISS": 0.18, "HSE06, relaxed": 0.17}, "least": {"r²SCAN": -0.28, "HSE06": 0.69, "DD-PBE0": 1.3, "HISS": 1.18, "HSE06, relaxed": 0.7}, "most": {"r²SCAN": 0.25, "HSE06": 1.21, "DD-PBE0": 1.82, "HISS": 1.67, "HSE06, relaxed": 1.22}}, "the level (+2/+1) over the valence edge, in eV": {"sites": 8, "mean": {"HSE06, relaxed": 1.35}, "standard_deviation": {"HSE06, relaxed": 0.23}, "least": {"HSE06, relaxed": 0.99}, "most": {"HSE06, relaxed": 1.69}}, "the level (+1/0) over the valence edge, in eV": {"sites": 8, "mean": {"HSE06, relaxed": 0.55}, "standard_deviation": {"HSE06, relaxed": 0.2}, "least": {"HSE06, relaxed": 0.39}, "most": {"HSE06, relaxed": 0.94}}, "the correlation energy U, which is the second electron's level less the first's, in eV": {"sites": 8, "mean": {"HSE06, relaxed": -0.8}, "standard_deviation": {"HSE06, relaxed": 0.25}, "least": {"HSE06, relaxed": -1.3}, "most": {"HSE06, relaxed": -0.56}}, "the formation energy at charge +2, in eV": {"sites": 8, "mean": {"r²SCAN": 3.19, "HSE06": 3.6, "DD-PBE0": 4.54, "HISS": 4.56, "HSE06, relaxed": 3.65}, "standard_deviation": {"r²SCAN": 0.46, "HSE06": 0.46, "DD-PBE0": 0.46, "HISS": 0.49, "HSE06, relaxed": 0.45}, "least": {"r²SCAN": 2.32, "HSE06": 2.71, "DD-PBE0": 3.63, "HISS": 3.65, "HSE06, relaxed": 2.77}, "most": {"r²SCAN": 3.72, "HSE06": 4.09, "DD-PBE0": 5.02, "HISS": 5.09, "HSE06, relaxed": 4.13}}, "the formation energy at charge +1, in eV": {"sites": 8, "mean": {"HSE06, relaxed": 2.22}, "standard_deviation": {"HSE06, relaxed": 0.25}, "least": {"HSE06, relaxed": 1.66}, "most": {"HSE06, relaxed": 2.38}}}